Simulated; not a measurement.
{"formula": "BaSb2Xe5F22", "space_group": "Fmmm", "property": "band gap", "method": {"name": "HSE06, without phonons or spin–orbit coupling, but for the values that name the coupling", "program": "dft", "known_error": "In our tests on ten ionic halides to which it gave 4 to 6 eV, HSE06 was 1.1 to 2.6 eV narrower than the measured band gap."}, "notes": ["HSE06's band edges were sought on its k-mesh, at points where the ground state's bands lie at or near their edges, and where its own levels pointed to a narrower gap. So a place that symmetry doesn't fix is usually taken from those bands, and is only rough.", "The change that spin–orbit coupling makes to the gap is from HSE06 made self-consistent with it.", "Coordinates of k are in the reciprocal axes of the conventional cell."], "values": {"band_gap_eV": 4.71, "gap_type": "indirect", "valence_top_at": "Γ", "conduction_bottom_at": "zone-boundary point k = (0, 1, 0)", "least_direct_gap_eV": 4.92, "least_direct_gap_at": "near k = (0, 0.67, 0)", "band_gap_with_spin_orbit_eV": 4.59, "least_direct_gap_with_spin_orbit_eV": 4.71}, "structure": {"cell": {"a": 12.271, "b": 13.779, "c": 13.706}, "sites": [["Ba", "4a", 0, 0, 0], ["Sb", "8d", 0.25, 0, 0.25], ["Xe", "4b", 0, 0, 0.5], ["Xe", "8c", 0, 0.25, 0.25], ["Xe", "8e", 0.25, 0.25, 0], ["F", "8h", 0, 0.3544, 0], ["F", "16m", 0, 0.1787, 0.1215], ["F", "16n", 0.1227, 0, 0.1704], ["F", "16o", 0.1838, 0.1162, 0], ["F", "32p", 0.1857, 0.0971, 0.3284]], "relaxed_in": "r²SCAN", "starting_structure": "a measured one from the Crystallography Open Database"}, "ground_state": {"method": "r²SCAN", "program": "dft", "energy_above_hull_meV_per_atom": 0, "band_gap_eV": 3.42, "band_gap_with_spin_orbit_eV": 3.32, "magnetic_order": "none"}, "run_times": {"this_property": ["HSE06 single point with band energies, 2 runs (30 atoms, 2×2×2 k-mesh): 22 s (bands at 1 k-point) and 28 s (bands at 2 k-points) on 16 vCPUs (AMD EPYC).", "HSE06+SOC single point with band energies (30 atoms, 2×2×2 k-mesh, bands at 1 k-point): 2.0 min on 32 vCPUs (AMD EPYC).", "Together these used 77 vCPU-minutes."]}}